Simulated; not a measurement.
{"formula": "CoP2", "space_group": "P2_1/c", "property": "the gap and the moments in HISS, a hybrid with two range separations", "method": {"name": "a middle-range hybrid, starting from the crystal as relaxed in r²SCAN", "program": "dft", "run_in": "HISS", "in_general": "HISS has exact exchange only at middle range (Lucero et al., 2012). Spin–orbit coupling and zero-point motion are left out. Allowing for those, in our tests it usually beat HSE06 in main-group semiconductors above 1.5 eV (tetrahedral ones mostly within 0.3), copper and silver halides, and wide-gap ionic crystals, though there it stays too narrow. Narrower gaps were too wide, and transition-metal oxides' by up to 3 eV. The DFT code gives the levels and the moments, and our own scripts find the band edges among them.", "caveats": ["If this gap lies between the filled and the empty d levels of Co, a hybrid may overstate it, since in pyrite HSE06 sets such levels over 1 eV farther apart than GW does (Zhang and Jiang, 2021, Front. Chem. 9, 747972).", "The authors of HISS fitted its three parameters partly to the band gaps of a small set of solids, and this crystal may have been among them."]}, "notes": ["The DFT code calculated the crystal as relaxed in r²SCAN, with no atom moved, in HISS, which has exact exchange only at middle range, on PBE: at most 36%, where two electrons are 0.8 Å apart, and none where they meet or are far apart."], "values": {"band_gap_by_HISS_in_eV": 0.79, "excess_of_the_least_direct_gap_over_the_band_gap_by_HISS_in_eV": 0}, "structure": {"cell": {"a": 5.519, "b": 5.523, "c": 5.586, "beta": 114.34}, "sites": [["Co", "4e", 0.2279, 0.0019, 0.2123], ["P", "4e", 0.1607, 0.1279, 0.8187], ["P", "4e", 0.3424, 0.6262, 0.1327]], "relaxed_in": "r²SCAN", "starting_structure": "a measured one from the Crystallography Open Database"}, "notes_on_the_results": {"notes": ["Band gap (HISS): 0.79 eV, direct, at the zone-boundary point k = (0.5, 0, 0). If this gap lies between the filled and the empty d levels of Co, a hybrid may overstate it, since in pyrite HSE06 sets such levels over 1 eV farther apart than GW does (Zhang and Jiang, 2021, Front. Chem. 9, 747972). r²SCAN's own gap is 0.56 eV, from the zone-boundary point k = (0.5, 0, 0) to a point near k = (0.04, 0, 0.22), and its least direct gap is 0.58 eV. Here k is in the reciprocal axes of the conventional cell."]}, "run_times": {"this_calculation": ["HISS single point with band energies (12 atoms, 90 k-points, bands at 12 k-points): 3.7 min on 16 vCPUs (AMD EPYC)."]}}